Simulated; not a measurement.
{"formula": "Nb2CrFe3", "space_group": "R-3m", "property": "magnetic moments under pressure", "method": {"name": "r²SCAN, from cells of slightly less and more volume with the shape and atoms relaxed, at 0 K", "program": "dft", "known_error": "In our tests of r²SCAN on three strongly magnetic metals, the net moment's fall with pressure was within 12% of the measured one in two of them, but three times too small in YFe₂, and in 29 crystals whose d ln m/d ln V was 1 or more, another meta-GGA found no magnetic order in half, and typically differed by a factor of two in the rest."}, "notes": ["The remaining notes are on the crystal's structure and ground state.", "r²SCAN puts the magnetic metals Cr, Fe and Co too low in energy beside many of their compounds, so one that has been made can seem unstable, most of all where that element is among its competing phases.", "r²SCAN can give a metal moments that are too large, or that the real one lacks, and can choose the wrong order."], "caution": "The crystal's structure or ground state is in some doubt; see the notes after the results.", "values": {"log_moment_slope_with_log_volume": 3.12, "hydrostatic_bulk_modulus_GPa": 167}, "structure": {"cell": {"a": 4.863, "c": 11.941}, "sites": [["Nb", "6c", 0, 0, 0.3733], ["Cr", "3a", 0, 0, 0], ["Fe", "9d", 0.5, 0, 0.5]], "relaxed_in": "r²SCAN", "starting_structure": "a calculated one from the Alexandria database"}, "ground_state": {"method": "r²SCAN", "program": "dft", "energy_above_hull_meV_per_atom": 46, "magnetic_order": "antiferromagnetic"}, "notes_on_the_results": {"notes": ["With 2% less and more volume (steps of 0.02 in ln V), and the shape and atoms relaxed, in the same magnetic order, the pressure changes by +3.53 and −3.13 GPa, which is a bulk modulus of 167 GPa. Each 1% of volume changes a by 0.31% and c by 0.38%.", "The integral of the spin density's size, which is 1.54 μB per atom, changes by −6.46% when squeezed and by +6.03% when stretched, so d ln m/d ln V is 3.12.", "The remaining notes are on the crystal's structure and ground state.", "In its magnetic order, a distortion shifts atoms by up to 0.03 Å, which is averaged out in the structure that is given."]}, "run_times": {"this_property": ["r²SCAN relaxation in a fixed cell, 7 runs (12 atoms, 500 k-points, spin-polarised): from 12 s (2 steps) to 37 s (3 steps) on 16 vCPUs, summing to 3.0 min."]}}